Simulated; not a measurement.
{"formula": "VAlB", "space_group": "Cmcm", "property": "plasma frequency and Fermi velocity", "method": {"name": "r²SCAN", "program": "The DFT code and BoltzTraP2 26.3.1", "known_error": "In our tests on 28 metals, its plasma frequencies missed the measured ones by 13% in the median and were mostly too high, most of all in the magnets Fe and FeSn, at 1.7 and 2.6 times the measured."}, "notes": ["BoltzTraP2 interpolated the bands from 528 irreducible k-points. The sums over the Fermi surface are at 300 K, without spin–orbit coupling. The plasma frequency is Drude's, unscreened. All electrons are taken to have one mean free path λ, which isn't calculated. Correlations that make electrons heavier are left out.", "These are the figures of the magnetic order that is given, and can change much with that order."], "caution": "The crystal's structure or ground state is in some doubt; see the notes after the results.", "values": {"plasma_frequency_eV": 3.97, "rms_fermi_velocity_1e5_m_per_s": 3.52, "resistivity_times_mean_free_path_1e-16_ohm_m2": 12.9, "lowest_plasma_frequency_eV": 1.88, "highest_plasma_frequency_eV": 5.32, "resistivity_times_mean_free_path_along_best_axis_1e-16_ohm_m2": 7.62, "resistivity_times_mean_free_path_along_worst_axis_1e-16_ohm_m2": 53.2, "spin_polarisation_of_current_percent": -2}, "structure": {"cell": {"a": 3.075, "b": 14.08, "c": 3.002}, "sites": [["V", "4c", 0, 0.0834, 0.25], ["Al", "4c", 0, 0.3063, 0.25], ["B", "4c", 0, 0.4677, 0.25]], "relaxed_in": "r²SCAN", "starting_structure": "a calculated one from the Alexandria database"}, "ground_state": {"method": "r²SCAN", "program": "dft", "energy_above_hull_meV_per_atom": 45, "magnetic_order": "ferromagnetic", "kind_of_order_is_decided_in_this_method": false}, "notes_on_the_results": {"notes": ["The plasma frequency is 5.32 eV along a, 3.94 along c and 1.88 along b, with a root mean square of 3.97.", "The resistivity times λ is 7.62 × 10⁻¹⁶ Ω m² along a, 12.2 along c and 53.2 along b, with a harmonic mean of 12.9.", "The mean plasma frequency is 2.77 eV for the majority spin and 2.84 eV for the minority spin, which add in squares. In these sums the two spins have 0.17 and 0.36 states per eV and atom, with root-mean-square velocities of 4.38 and 3.04 × 10⁵ m/s. With one relaxation time, the current's spin polarisation is 2%, in favour of the minority spin.", "The remaining notes are on the crystal's structure and ground state.", "The magnetic order is undecided, since the lowest states are too close to rank with confidence. DFT often gives a metal weak moments that the real one lacks, so this one's may not be real."]}, "run_times": {"this_property": ["r²SCAN single point with band energies, 3 runs (6 atoms, 1,280 k-points, spin-polarised): from 7 s (bands at 216 k-points) to 11 s (bands at 528 k-points) on 16 vCPUs, summing to 27 s.", "BoltzTraP2, band interpolation and Boltzmann transport, 2 runs (6 atoms): 6 s (6 bands, 216 irreducible k-points) and 7 s (7 bands, 528 irreducible k-points) on 4 vCPUs (AMD EPYC).", "Together these used 8.1 vCPU-minutes."]}}